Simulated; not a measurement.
{"formula": "LuNiSb", "space_group": "F-43m", "property": "second-order optical susceptibility", "method": {"name": "r²SCAN perturbation theory to third order, for the electrons at low frequency with the ions held", "program": "The DFT code, with our own scripts for the figures over directions", "known_error": "In our tests on CdTe, ZnGeP₂, GaAs and ZnO, whose gaps in r²SCAN are under 1.5 eV, the largest entries were 1.2, 1.2, 1.35 and 3.2 times those measured with infrared light (ZnO's by Zu et al., arXiv:2304.14532), and a smaller entry was far rougher."}, "notes": ["The response has local fields but no excitons, and keeps r²SCAN's own gap, which is about 0.3 eV on its k-mesh, though a mesh can miss the band edges.", "d is half of χ⁽²⁾, in Voigt's notation with x, y and z along a, b and c. Symmetry, and Kleinman's at low frequency, gives the entries that aren't listed, and all change sign in the inverted crystal.", "A powder's d is Kurtz and Perry's root mean square over orientations, which ignores phase matching. The largest d is a size, without its sign.", "A direction in square brackets is a lattice vector's.", "The values leave out spin–orbit coupling."], "caution": "The crystal's structure or ground state is in some doubt; see the notes after the results.", "structure": {"cell": {"a": 6.225}, "sites": [["Lu", "4a", 0, 0, 0], ["Ni", "4c", 0.25, 0.25, 0.25], ["Sb", "4b", 0.5, 0.5, 0.5]], "relaxed_in": "r²SCAN", "starting_structure": "a measured one from the Crystallography Open Database"}, "values": {"powder_d_pm_per_V": 183, "largest_d_with_pump_and_harmonic_polarised_alike_pm_per_V": 250, "light_polarised_for_that_d": "along [111]", "d_pm_per_V": {"d14": -217}, "refractive_index": 4.094, "miller_ratio_pm_per_V": 0.047}, "ground_state": {"method": "r²SCAN", "program": "dft", "energy_above_hull_meV_per_atom": 0, "magnetic_order": "none"}, "notes_on_the_results": {"notes": ["Miller's ratio is the powder's d over the cube of the mean linear susceptibility. The run bounds its own numerical error at 0.20 pm/V in an entry of d.", "The remaining notes are on the crystal's structure and ground state.", "Without spin–orbit coupling, a narrow gap in r²SCAN of a compound of Sb, Te, Hg or Tl can be too wide as well as too narrow."]}, "run_times": {"this_property": ["r²SCAN DFPT Raman tensors and χ⁽²⁾ with their ground state (3 atoms, 5×5×5 k-mesh, 10×10×10 k-mesh for the density and further k-points of its own for the field's response): 75 s on 16 vCPUs (AMD EPYC)."]}}